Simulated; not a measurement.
{"formula": "Ir3Bi2S2", "space_group": "C2/m", "property": "relaxed structure and formation energy", "method": {"name": "r²SCAN", "program": "dft", "known_error": "On layered and molecular crystals in our tests, it missed measured formation enthalpies by 0.09 eV per atom on average, and without dispersion forces made volumes 4% too large. Its competing phases and elements may have used any of our builds. Put on one zero, their energies agreed within 0.13 meV per atom in nine of ten, but about one magnetic run in fifty ended in another state."}, "notes": ["A learned potential took the relaxation's first steps, and DFT finished it. No distortion of lower symmetry was looked for, except any that an order of spins or orbitals brings, so the crystal may be unstable against one.", "The values with spin–orbit coupling rest on a further run, with no atom moved. All the others leave it out. In our tests on four compounds of Pb, formation energies lay 0.12 eV per atom below measured enthalpies on average without the coupling, and 0.03 below with it.", "The hull is built from a list of measured and predicted phases of these elements, in the same method. Most of those were relaxed by a learned potential and then loosely by DFT, which in a few left the potential's cell as it was.", "In our tests the cohesive energies of 22 transition metals missed by 0.4 eV per atom on average, and a compound carries its elements' errors in proportion.", "Without spin–orbit coupling, which lowers free atoms of Tl, Pb, Bi and Po, the cohesive energy is too high.", "The states at the Fermi level are averaged over about 0.1 eV.", "A label such as Ir1 counts that element's sites, in the structure's order.", "The formation energy is relative to fcc Ir, rhombohedral Bi and orthorhombic S₈.", "Our list of phases has no other structure of this formula, so none was compared."], "structure": {"cell": {"a": 11.371, "b": 8.464, "c": 8.171, "beta": 131.71}, "sites": [["Ir", "4e", 0.25, 0.25, 0], ["Ir", "4g", 0, 0.2469, 0], ["Ir", "4i", 0.2222, 0, 0.2019], ["Bi", "4i", 0.0051, 0, 0.7482], ["Bi", "4i", 0.5085, 0, 0.7678], ["S", "8j", 0.23, 0.2377, 0.6985]], "relaxed_in": "r²SCAN", "before_relaxation": {"source": "a guess, made by putting other elements into another crystal's structure, and relaxing or resizing it with learned potentials", "space_group": "C2/m", "cell": {"a": 11.241, "b": 8.54, "c": 8.024, "beta": 131.73}, "sites": [["Ir", "4e", 0.25, 0.25, 0], ["Ir", "4g", 0, 0.2463, 0], ["Ir", "4i", 0.2383, 0, 0.2215], ["Bi", "4i", 0.0036, 0, 0.7472], ["Bi", "4i", 0.4976, 0, 0.7538], ["S", "8j", 0.2283, 0.2372, 0.6948]]}}, "values": {"formation_energy_eV_per_atom": -0.169, "energy_above_hull_meV_per_atom": 126, "cohesive_energy_eV_per_atom": 4.72, "band_gap_eV": 0.0, "states_at_fermi_level_per_eV_per_atom": 0.34, "unenhanced_sommerfeld_coefficient_mJ_per_K2_per_mol_of_atoms": 0.79, "density_g_per_cm3": 11.98, "volume_Å3_per_atom": 20.97, "magnetic_order": "none", "formation_energy_with_spin_orbit_eV_per_atom": -0.101, "band_gap_with_spin_orbit_eV": 0.0, "states_at_fermi_level_with_spin_orbit_per_eV_per_atom": 0.34, "dimensions_of_bonding": 2, "is_polar": false, "nearest_neighbours_Å": {"Ir–S": 2.3, "Ir–Bi": 2.77}, "neighbours": {"Ir1": "2 S at 2.32 Å (180° apart), 4 Ir (2 at 2.83 and 2 at 2.84 Å) and 4 Bi (2 at 2.95 and 2 at 2.97 Å)", "Ir2": "2 S at 2.33 Å (174° apart), 4 Ir (2 at 2.81 and 2 at 2.84 Å) and 4 Bi (2 at 2.91 and 2 at 2.96 Å)", "Ir3": "2 S at 2.30 Å (149° apart), 4 Bi (3 at 2.77 to 2.90 and 1 at 3.46 Å) and 4 Ir (2 at 2.81 and 2 at 2.83 Å)", "Bi1": "6 Ir at 2.77 to 2.97 Å and 4 S (2 at 3.40 and 2 at 3.48 Å) [2 more S at 3.63 Å]", "Bi2": "6 Ir (5 at 2.90 to 2.95 and 1 at 3.46 Å)", "S": "3 Ir (1 at 2.30, 1 at 2.32 and 1 at 2.33 Å) and 3 Bi (1 at 3.40, 1 at 3.47 and 1 at 3.48 Å)"}, "shortest_distances_of_other_pairs_Å": {"Bi–Bi": 3.93}, "lowest_mixture_of_other_formulas": [{"formula": "BiIrS", "space_group": "P2_13", "share_of_atoms": 0.857, "formation_energy_eV_per_atom": -0.344, "structure_is_from": "the Materials Project"}, {"formula": "Ir", "share_of_atoms": 0.143}], "energy_above_that_mixture_meV_per_atom": 126}, "notes_on_the_results": {"notes": ["Through its 4 S, Bi1 shares a face with 1 Bi. That count leaves out Ir.", "The strongest bonds, judged by their lengths, form layers, and the shortest contact between those is Bi–S at 3.40 Å.", "No lower state came from starting with parallel spins."]}, "run_times": {"relaxation_and_ground_state": ["The learned potential PET-MAD, first guess at the structure, which DFT may not use (14 atoms): 14 s on 4 vCPUs (Intel Xeon).", "r²SCAN single point, 2 runs (14 atoms): 10 s (5×5×5 k-mesh, light settings) and 35 s (32 k-points, spin-polarised) on 4 vCPUs.", "r²SCAN single point, 2 runs (14 atoms, 5×5×5 k-mesh, spin-polarised, light settings): 10 to 18 s each on 16 vCPUs (Intel Xeon).", "r²SCAN relaxation, 3 runs (14 atoms): from 26 s (144 k-points, 7 steps) to 59 s (150 k-points, 13 steps) on 16 vCPUs (Intel Xeon), summing to 2.2 min.", "r²SCAN single point with band energies (14 atoms, 180 k-points, bands at 220 k-points): 27 s on 16 vCPUs (Intel Xeon).", "r²SCAN single point with density of states (14 atoms, 4×4×4 k-mesh, 8×8×8 k-mesh for the density of states): 10 s on 16 vCPUs (Intel Xeon).", "r²SCAN+SOC single point with density of states (14 atoms, 4×4×4 k-mesh, 8×8×8 k-mesh for the density of states): 54 s on 16 vCPUs (Intel Xeon).", "Together these used 70 vCPU-minutes."]}}